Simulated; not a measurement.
{"formula": "EuVF6", "space_group": "R-3", "property": "relaxed structure and formation energy", "method": {"name": "r²SCAN+U (U = 1 eV on V)", "program": "dft", "known_error": "On oxides and halides with a U in our tests, it missed measured formation enthalpies by 0.03 eV per atom and volumes by 1% on average. Its competing phases and elements may have used any of our builds. Put on one zero, their energies agreed within 0.13 meV per atom in nine of ten, but about one magnetic run in fifty ended in another state."}, "notes": ["A learned potential took the relaxation's first steps, and DFT finished it. No distortion of lower symmetry was looked for, except any that an order of spins or orbitals brings, so the crystal may be unstable against one.", "The hull is built from a list of measured and predicted phases of these elements, in the same method. Most of those were relaxed by a learned potential and then loosely by DFT, which in a few left the potential's cell as it was.", "The energies of the metals with a U, and of O₂, F₂ and Cl₂, each have a shift that is fitted to measured formation enthalpies.", "In our tests on fluorides of Cr and Co, the method favoured the metal's higher valence by about 0.2 eV per metal atom, which bears on the energy above the hull.", "The formation energy is relative to distorted bcc Eu (antiferromagnetic in r²SCAN), V's fitted energy and F₂'s fitted energy.", "r²SCAN can make the volume of a compound of divalent Eu 5% too small. It also binds trivalent Eu too weakly, by about 0.6 eV for each Eu atom beyond its usual error, in our test against measurement.", "r²SCAN+U can choose the wrong magnetic order, or give one to a crystal that really has none."], "caution": "Some of these results are doubtful; see the notes after them.", "values": {"formation_energy_eV_per_atom": -3.567, "energy_above_hull_meV_per_atom": 35, "band_gap_eV": 0.0, "states_at_fermi_level_per_eV_per_atom": 0.61, "unenhanced_sommerfeld_coefficient_mJ_per_K2_per_mol_of_atoms": 1.44, "density_g_per_cm3": 4.26, "volume_Å3_per_atom": 15.45, "magnetic_order": "ferromagnetic", "kind_of_order_is_decided_in_this_method": false, "net_moment_μB_per_formula_unit": 8.0, "dimensions_of_bonding": 3, "is_polar": false, "nearest_neighbours_Å": {"V–F": 1.91, "Eu–F": 2.29}, "neighbours": {"Eu": "6 F at 2.29 Å [EuF₆ octahedron]", "V": "6 F at 1.91 Å [VF₆ octahedron]", "F": "1 V at 1.91 Å and 1 Eu at 2.29 Å"}, "shortest_distances_of_other_pairs_Å": {"Eu–V": 3.96}, "lowest_mixture_of_other_formulas": [{"formula": "EuF3", "space_group": "P6_3cm", "share_of_atoms": 0.5, "formation_energy_eV_per_atom": -4.011, "structure_is_by_analogy": true}, {"formula": "VF3", "space_group": "R-3c", "share_of_atoms": 0.5, "formation_energy_eV_per_atom": -3.193, "structure_is_from": "the Materials Project"}], "energy_above_that_mixture_meV_per_atom": 35}, "structure": {"cell": {"a": 5.39, "c": 14.739}, "sites": [["Eu", "3a", 0, 0, 0], ["V", "3b", 0, 0, 0.5], ["F", "18f", 0.0362, 0.3909, 0.2425]], "relaxed_in": "r²SCAN+U (U = 1 eV on V)", "before_relaxation": {"source": "a calculated one, made by putting other elements into a structure from the Materials Project or the Crystallography Open Database and relaxing it with the learned potential PET-OMat", "space_group": "R-3", "cell": {"a": 5.925, "c": 14.773}, "sites": [["Eu", "3a", 0, 0, 0], ["V", "3b", 0, 0, 0.5], ["F", "18f", 0.0306, 0.4652, 0.2423]]}}, "notes_on_the_results": {"notes": ["The states at the Fermi level are averaged over about 0.1 eV. Its bands overlap so little that this average may be what gives it most of them, so they and the Sommerfeld coefficient are only rough.", "The crystal's relaxation moved far from the starting structure.", "Through its 6 F, Eu shares corners with 6 V. Through its 6 F, V shares corners with 6 Eu.", "The EuF₃ in the mixture lies 3 meV per atom below a measured form, which is in space group Pnma (COD 1532444).", "Another structure of this formula, one from Alexandria in space group Fm-3m, lies 7 meV per atom above the crystal.", "Its Eu has a moment of about 6 μB, which marks it as trivalent, or nearly so. The real trivalent ion has no moment in its ground state, since its orbital moment, which is left out here, cancels its spin. r²SCAN+U also puts its one empty majority-spin 4f level at or just above the Fermi level, which closes any real gap or makes it far too narrow.", "The magnetic order is undecided, since the lowest states are too close to rank with confidence.", "In its magnetic order, a distortion strains the crystal by up to 2.5% and shifts atoms by up to 0.06 Å, which is averaged out in the structure that is given.", "Occupations of the d shells' natural orbitals, out of 1 for each spin, with U = 1 eV on V: V, majority 0.97, 0.77, 0.23, 0.22, 0.13 and minority 0.20 × 2, 0.10, 0.09, 0.08.", "The electrons with a U may settle in several states, and this is the lowest that a search found in this cell.", "Any gap is under 0.05 eV, as the valence and conduction bands touch or nearly do. r²SCAN puts europium's filled 4f states too high, which often closes a gap, and then makes its magnetic order unreliable. In that functional the crystal's electrons nearly fill whole bands, so the real one may well be a semiconductor."]}, "run_times": {"relaxation_and_ground_state": ["r²SCAN+U single point, 3 runs (8 atoms, 4×4×4 k-mesh, spin-polarised): 1.8 to 7.6 min each on 4 vCPUs (Intel Xeon), summing to 15 min.", "r²SCAN+U search for the lowest filling of the orbitals, 3 runs (8 atoms, spin-polarised, light settings): from 61 s (3×3×3 k-mesh) to 4.5 min (16 k-points) on 4 vCPUs (Intel Xeon), summing to 8.5 min.", "r²SCAN+U single point, 9 runs (8 atoms, spin-polarised): from 11 s (48 k-points, light settings) to 91 s (4×4×4 k-mesh) on 4 vCPUs (Intel Xeon), summing to 7.2 min.", "r²SCAN+U single point, 24 runs (spin-polarised): from 10 s (8 atoms, 240 k-points, light settings) to 89 s (16 atoms, 405 k-points) on 16 vCPUs, summing to 10 min.", "r²SCAN+U relaxation, 4 runs (spin-polarised): from 26 s (8 atoms, 7×7×7 k-mesh, 2 steps) to 2.7 min (8 atoms, 320 k-points, 16 steps) on 16 vCPUs (Intel Xeon), summing to 5.5 min.", "r²SCAN+U single point with band energies, 3 runs (8 atoms, 810 k-points, spin-polarised): from 25 s (bands at 52 k-points) to 2.0 min (bands at 454 k-points) on 16 vCPUs, summing to 3.5 min.", "Together these used 7.2 vCPU-hours."]}}